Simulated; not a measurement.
{"formula": "NiPd12Au6", "space_group": "R-3", "property": "Mössbauer parameters", "of": {"nucleus": "197Au"}, "method": {"name": "r²SCAN", "program": "dft", "known_error": "Those of linear gold(I) were 11 to 38% too small, and those of square-planar gold(III) up to 1.9 mm/s off, most of all where the measured one is near zero. These runs use the DFT code's usual PAW data, as the ground state did."}, "notes": ["The hyperfine field rests on the calculated magnetic order, leaves out its orbital and dipolar parts, which can be as large, and isn't given as a value. It has hardly been tested at this nucleus, and may be several times off.", "Spin–orbit coupling is left out, which can move the gradients at and beside Au. In our tests it moved some heavy elements' by next to nothing, and Bi's in Bi₂Se₃ by over half.", "The gradients are those of the magnetic state, whose order, uneven filling of the orbitals or slight distortion can give a site a gradient or an asymmetry that the structure's symmetry forbids.", "The remaining notes are on the crystal's structure and ground state.", "r²SCAN can give a metal moments that are too large, or that the real one lacks, and can choose the wrong order."], "values": {"sites": {"Au": {"isomer_shift_mm_per_s": null, "quadrupole_splitting_mm_per_s": -0.12, "Vzz_1e21_V_per_m2": -1.13, "asymmetry": 0.32, "Vzz_axis": "at 64° to its shortest bond (to Pd)", "contact_hyperfine_field_T": null}}}, "structure": {"cell": {"a": 12.248, "c": 6.839}, "sites": [["Ni", "3a", 0, 0, 0], ["Pd", "18f", 0.0173, 0.1365, 0.6735], ["Pd", "18f", 0.0745, 0.5624, 0.6645], ["Au", "18f", 0.0342, 0.2794, 0.3374]], "relaxed_in": "r²SCAN", "starting_structure": "a calculated one from the Alexandria database"}, "ground_state": {"method": "r²SCAN", "program": "dft", "energy_above_hull_meV_per_atom": 20, "magnetic_order": "ferromagnetic"}, "notes_on_the_results": {"notes": ["The parameters are for atoms at rest. Velocities are for the γ ray of 77.3 keV. The splitting has the sign of eQVzz, for the ground level's tabulated quadrupole moment Q of +547 mb (Stone, IAEA, INDC(NDS)-0833, 2021).", "At Au the isomer shift comes out as +0.60 mm/s.", "At Au the calculation gives a contact hyperfine field of −14.1 T, counted as positive along the crystal's net spin moment.", "The isomer shift is against a source in Pt, from the density at the nucleus by a straight line that is fitted to the measured shifts of 12 sites. It misses those by nearly a fifth of their range, so the shift isn't given as a value."]}, "run_times": {"this_property": ["r²SCAN single point with electric field gradients (19 atoms, 756 k-points, spin-polarised): 5.8 min on 16 vCPUs (Intel Xeon).", "r²SCAN single point with electric field gradients on a coarser k-mesh as a check (19 atoms, 320 k-points, spin-polarised): 3.0 min on 16 vCPUs (Intel Xeon).", "Together these used 2.4 vCPU-hours."]}}